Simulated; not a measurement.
{"formula": "PbCdOCl2", "space_group": "P2_1/c", "property": "Seebeck coefficient against doping and temperature", "of": {"carriers": "electrons"}, "method": {"name": "Boltzmann equation at a constant relaxation time, on HSE06's bands with spin–orbit coupling, as our own script fitted them to its levels and r²SCAN's", "program": "The DFT code and BoltzTraP2 26.3.1", "known_error": "In our only tests with gaps over 1 eV in r²SCAN, on three oxides and TiCoSb, whose gaps reach 2.2 eV, it fell short of all 14 measured coefficients, typically by a third."}, "notes": ["BoltzTraP2 interpolated the bands from 137 k-points that symmetry leaves distinct, and misses further points near the edges by about 2 meV.", "Each mass is that of one parabolic band with as many electrons and the same conductivity or Seebeck coefficient.", "The values without an axis are for grains of all orientations side by side. In so low a symmetry the axes are the conductivity's principal ones, which are found anew at each doping and temperature.", "While one sign of carrier conducts, the coefficient depends on how the relaxation time changes with energy, and not on its length. The second set of values has scattering in proportion to the density of states, which in doped crystals missed measurements by more, nearly always falling short, and sometimes had the wrong sign.", "Doping only moves the Fermi level in the static crystal's bands, which is crude at 10²¹ per cm³. Phonon drag and polarons are left out, and whether the crystal can be so doped or so heated isn't calculated.", "The remaining notes are on the crystal's structure and ground state.", "The gap in r²SCAN is typically 20 to 30% too narrow, by our tests.", "With spin–orbit coupling a gap in r²SCAN is usually too narrow, so it needn't be nearer the real one than the gap without."], "values": {"net_doping_per_cm3": [1e+18, 1e+19, 1e+20, 1e+21], "seebeck_coefficient_microvolt_per_K": {"300 K": [-529, -333, -159, -67], "600 K": [-653, -455, -266, -107], "900 K": [-711, -513, -318, -135]}, "seebeck_coefficient_with_scattering_by_density_of_states_microvolt_per_K": {"300 K": [-469, -271, -82, -21], "600 K": [-564, -366, -174, -46], "900 K": [-631, -433, -239, -80]}, "seebeck_coefficient_by_axis_microvolt_per_K": {"best conducting": {"300 K": [-538, -342, -171, -76], "600 K": [-668, -470, -280, -119], "900 K": [-723, -525, -329, -143]}, "second": {"300 K": [-505, -308, -127, -57], "600 K": [-620, -422, -234, -86], "900 K": [-690, -492, -299, -131]}, "third": {"300 K": [-558, -362, -185, -56], "600 K": [-663, -465, -272, -101], "900 K": [-707, -508, -311, -119]}}, "conductivity_over_relaxation_time_1e18_per_ohm_m_s": {"300 K": [0.023, 0.23, 2.0, 12], "600 K": [0.015, 0.15, 1.4, 10], "900 K": [0.011, 0.11, 1.1, 8.8]}, "conductivity_over_relaxation_time_by_axis_1e18_per_ohm_m_s": {"best conducting": {"300 K": [0.03, 0.3, 2.7, 19], "600 K": [0.022, 0.22, 2.1, 17], "900 K": [0.018, 0.18, 1.8, 15]}, "second": {"300 K": [0.026, 0.25, 2.0, 9.8], "600 K": [0.013, 0.13, 1.2, 7.2], "900 K": [0.0088, 0.088, 0.83, 5.9]}, "third": {"300 K": [0.012, 0.12, 1.2, 7.0], "600 K": [0.01, 0.1, 0.97, 6.7], "900 K": [0.0076, 0.076, 0.74, 5.7]}}, "fermi_level_above_the_conduction_band_bottom_eV": {"300 K": [-0.1, -0.04, 0.04, 0.16], "600 K": [-0.27, -0.15, -0.02, 0.14], "900 K": [-0.47, -0.29, -0.11, 0.11]}, "conductivity_mass_in_electron_masses": {"300 K": [1.2, 1.3, 1.4, 2.4], "600 K": [1.8, 1.9, 2.0, 2.7], "900 K": [2.5, 2.5, 2.5, 3.2]}, "seebeck_mass_in_electron_masses": {"300 K": [1.3, 1.3, 1.4, 2.3], "600 K": [1.7, 1.7, 1.8, 2.0], "900 K": [1.8, 1.8, 1.8, 1.8]}, "highest_power_factor_over_relaxation_time_1e10_W_per_m_K2_s": {"300 K": 6.5, "600 K": 14, "900 K": 18}, "doping_at_that_power_factor_per_cm3": {"300 K": 6e+20, "600 K": 5e+20, "900 K": 6e+20}, "seebeck_coefficient_at_that_power_factor_microvolt_per_K": {"300 K": -91, "600 K": -157, "900 K": -179}, "with_a_coefficient_of_at_least_100_microvolt_per_K": {"highest_power_factor_over_relaxation_time_1e10_W_per_m_K2_s": {"300 K": 6.4}, "doping_at_that_power_factor_per_cm3": {"300 K": 4e+20}, "seebeck_coefficient_at_that_power_factor_microvolt_per_K": {"300 K": -100}}, "gap_of_these_bands_eV": 4.2}, "structure": {"cell": {"a": 6.37, "b": 12.135, "c": 5.972, "beta": 95.63}, "sites": [["Pb", "4e", 0.1719, 0.1444, 0.3228], ["Cd", "4e", 0.4676, 0.6514, 0.6263], ["O", "4e", 0.3518, 0.2456, 0.5933], ["Cl", "4e", 0.0892, 0.6565, 0.7091], ["Cl", "4e", 0.3792, 0.5389, 0.2353]], "relaxed_in": "r²SCAN", "starting_structure": "a calculated one from the Open Quantum Materials Database"}, "ground_state": {"method": "r²SCAN", "program": "dft", "energy_above_hull_meV_per_atom": 1, "magnetic_order": "none"}, "notes_on_the_results": {"notes": ["The bands are r²SCAN's, corrected by a fit to HSE06's own levels at 48 k-points. Near the edges the fit misses a point that is left out of it by about 10 meV, on average.", "The bands have a gap of 4.20 eV, against a gap of 3.60 eV in r²SCAN with spin–orbit coupling.", "Within 0.3 eV of their bottom, the conduction bands have minima at the zone-boundary point k = (0.5, 0, 0) (one valley), at the zone-boundary point k = (0.5, 0, 0) (one valley, 0.08 eV higher) and at Γ (one valley, 0.24 eV higher). Here k is in the reciprocal axes of the conventional cell. Near the valence band's top the fit misses one of HSE06's own levels by 43 meV. Valleys with a barrier of under 15 meV between them count as one.", "The highest power factor is sought among the dopings of 10¹⁷ to 10²¹ per cm³ that give the coefficient the carriers' own sign, and leave the Fermi level within 0.5 eV of the gap. At 300 K its coefficient is under 100 μV/K in size, so the carriers' own conduction of heat would leave a poor thermoelectric."]}, "run_times": {"this_property": ["r²SCAN+SOC single point with band energies, 6 runs (20 atoms, 24 k-points): from 18 s (bands at 6 k-points) to 74 s (bands at 53 k-points) on 16 vCPUs (Intel Xeon), summing to 4.3 min.", "Gaussian-process model of a hybrid's correction to the bands, 4 runs: 2 to 6 s each on 4 vCPUs (Intel Xeon), summing to 13 s.", "HSE06+SOC single point with band energies, 6 runs (20 atoms, 8 k-points, light settings): from 90 s (bands at 6 k-points) to 3.3 min (bands at 9 k-points) on 32 vCPUs (Intel Xeon), summing to 14 min.", "BoltzTraP2, band interpolation and Boltzmann transport (20 atoms, 16 bands, 137 irreducible k-points): 6 s on 4 vCPUs (Intel Xeon).", "BoltzTraP2, band interpolation and search for valleys (20 atoms, 16 bands, 137 irreducible k-points): 4 s on 4 vCPUs (Intel Xeon).", "Together these used 8.4 vCPU-hours."]}}